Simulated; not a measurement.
{"formula": "SrAg2GeSeS3", "space_group": "P1", "property": "Seebeck coefficient against doping and temperature", "of": {"carriers": "holes"}, "method": {"name": "Boltzmann equation at a constant relaxation time, on r²SCAN's bands with spin–orbit coupling", "program": "The DFT code and BoltzTraP2 26.3.1", "known_error": "In our tests on 18 doped crystals with gaps under 1 eV in r²SCAN, it missed 76 measured coefficients by 24 μV/K in the median, and nine in ten by under 100."}, "notes": ["BoltzTraP2 interpolated the bands from 384 k-points that symmetry leaves distinct, and misses further points near the edges by about 1 meV.", "Each mass is that of one parabolic band with as many holes and the same conductivity or Seebeck coefficient. Those are of the holes alone, and count the undoped crystal's own among them.", "The values without an axis are for grains of all orientations side by side. In so low a symmetry the axes are the conductivity's principal ones, which are found anew at each doping and temperature.", "While one sign of carrier conducts, the coefficient depends on how the relaxation time changes with energy, and not on its length. The second set of values has scattering in proportion to the density of states, which in doped crystals missed measurements by more, nearly always falling short, and sometimes had the wrong sign.", "The highest power factor is sought among the dopings of 10¹⁷ to 10²¹ per cm³ that give the coefficient the carriers' own sign, and leave the Fermi level within 0.5 eV of the gap.", "Doping only moves the Fermi level in the static crystal's bands, which is crude at 10²¹ per cm³. Phonon drag and polarons are left out, and whether the crystal can be so doped or so heated isn't calculated.", "The remaining notes are on the crystal's structure and ground state.", "r²SCAN puts Cu's and Ag's filled d levels too high, so such a compound's gap is typically 0.6 to 1.1 eV too narrow, and can close."], "caution": "Some of these results are doubtful; see the notes after them.", "structure": {"cell": {"a": 6.221, "b": 6.255, "c": 6.255, "alpha": 111.7, "beta": 113.12, "gamma": 103.1}, "sites": [["Ag", "1a", 0, 0, 0], ["Ag", "1a", 0.4048, 0.375, -0.0014], ["Sr", "1a", 0.205, 0.6921, 0.4932], ["Ge", "1a", 0.718, 0.2068, 0.5087], ["Se", "1a", 0.354, 0.8391, 0.1128], ["S", "1a", 0.0684, 0.1817, 0.5084], ["S", "1a", 0.6867, 0.5501, 0.4977], ["S", "1a", 0.7314, 0.22, 0.8741]], "relaxed_in": "r²SCAN", "starting_structure": "a calculated one from the Open Quantum Materials Database"}, "values": {"net_doping_per_cm3": [1e+18, 1e+19, 1e+20, 1e+21], "seebeck_coefficient_microvolt_per_K": {"300 K": [394, 204, 65, null], "600 K": [485, 290, 120, null], "900 K": [372, 342, 162, null]}, "seebeck_coefficient_with_scattering_by_density_of_states_microvolt_per_K": {"300 K": [342, 159, 38, null], "600 K": [431, 239, 77, null], "900 K": [287, 286, 111, null]}, "seebeck_coefficient_by_axis_microvolt_per_K": {"best conducting": {"300 K": [394, 204, 65, null], "600 K": [485, 290, 120, null], "900 K": [372, 342, 163, null]}, "second": {"300 K": [394, 205, 65, null], "600 K": [485, 291, 120, null], "900 K": [397, 342, 162, null]}, "third": {"300 K": [393, 204, 65, null], "600 K": [484, 290, 120, null], "900 K": [316, 342, 164, null]}}, "conductivity_over_relaxation_time_1e18_per_ohm_m_s": {"300 K": [0.064, 0.63, 5.9, null], "600 K": [0.061, 0.6, 5.7, null], "900 K": [0.074, 0.57, 5.4, null]}, "conductivity_over_relaxation_time_by_axis_1e18_per_ohm_m_s": {"best conducting": {"300 K": [0.085, 0.84, 7.8, null], "600 K": [0.081, 0.8, 7.5, null], "900 K": [0.098, 0.76, 7.2, null]}, "second": {"300 K": [0.075, 0.74, 6.8, null], "600 K": [0.071, 0.7, 6.6, null], "900 K": [0.084, 0.67, 6.3, null]}, "third": {"300 K": [0.032, 0.32, 2.9, null], "600 K": [0.031, 0.3, 2.8, null], "900 K": [0.039, 0.29, 2.7, null]}}, "undoped_seebeck_coefficient_microvolt_per_K": {"600 K": -148, "900 K": -86}, "undoped_seebeck_coefficient_with_scattering_by_density_of_states_microvolt_per_K": {"600 K": -305, "900 K": -138}, "undoped_seebeck_coefficient_by_axis_microvolt_per_K": {"best conducting": {"600 K": -165, "900 K": -92}, "second": {"600 K": -62, "900 K": -12}, "third": {"600 K": -259, "900 K": -197}}, "undoped_conductivity_over_relaxation_time_1e18_per_ohm_m_s": {"600 K": 0.0026, "900 K": 0.05}, "undoped_conductivity_over_relaxation_time_by_axis_1e18_per_ohm_m_s": {"best conducting": {"600 K": 0.0035, "900 K": 0.067}, "second": {"600 K": 0.0027, "900 K": 0.052}, "third": {"600 K": 0.0016, "900 K": 0.031}}, "undoped_carriers_of_each_sign_per_cm3": {"600 K": 1.7e+16, "900 K": 3.7e+17}, "fermi_level_below_the_valence_band_top_eV": {"300 K": [-0.05, 0.02, 0.16, null], "600 K": [-0.16, -0.04, 0.14, null], "900 K": [-0.29, -0.11, 0.11, null]}, "conductivity_mass_in_electron_masses": {"300 K": [0.44, 0.44, 0.48, null], "600 K": [0.46, 0.47, 0.5, null], "900 K": [0.49, 0.49, 0.52, null]}, "seebeck_mass_in_electron_masses": {"300 K": [0.46, 0.46, 0.48, null], "600 K": [0.47, 0.47, 0.48, null], "900 K": [0.48, 0.48, 0.49, null]}, "highest_power_factor_over_relaxation_time_1e10_W_per_m_K2_s": {"300 K": 3.0, "600 K": 8.2, "900 K": 15}, "doping_at_that_power_factor_per_cm3": {"300 K": 3e+19, "600 K": 8e+19, "900 K": 1e+20}, "seebeck_coefficient_at_that_power_factor_microvolt_per_K": {"300 K": 131, "600 K": 136, "900 K": 137}, "gap_of_these_bands_eV": 0.72}, "ground_state": {"method": "r²SCAN", "program": "dft", "energy_above_hull_meV_per_atom": 5, "magnetic_order": "none"}, "notes_on_the_results": {"notes": ["The undoped crystal's own electrons and holes change the coefficient by 10 μV/K or more up to 10¹⁸ per cm³ at 900 K, and the second set's often at heavier doping and lower temperature too. Those values hang on the gap, and on giving electrons and holes the same relaxation time. r²SCAN usually makes a gap too narrow. HSE06 gives these bands a gap of 1.25 eV.", "The bands have a gap of 0.72 eV, against a gap of 0.72 eV without spin–orbit coupling.", "Within 0.3 eV of their top, the valence bands have maxima at the zone-boundary point k = (0.5, 0.5, −0.5) (one valley). Here k is in the reciprocal axes of the conventional cell. Valleys with a barrier of under 15 meV between them count as one.", "The undoped values hang on the gap, and the coefficient above all on the assumption that electrons and holes have the same relaxation time. At 600 K they hold only for a perfect crystal, since a real one's defects can outnumber so few carriers. At 300 K the gap is too wide for the sums to give them.", "A null Seebeck coefficient at one doping is where the Fermi level would lie over 0.5 eV beyond the gap, which wasn't calculated."]}, "run_times": {"this_property": ["r²SCAN+SOC single point with band energies, 3 runs (8 atoms, 5×5×5 k-mesh): from 44 s (bands at 112 k-points) to 54 s (bands at 160 k-points) on 16 vCPUs (AMD EPYC), summing to 2.5 min.", "BoltzTraP2, band interpolation and Boltzmann transport (8 atoms, 6 bands, 384 irreducible k-points): 6 s on 4 vCPUs (Intel Xeon).", "BoltzTraP2, band interpolation and search for valleys (8 atoms, 6 bands, 384 irreducible k-points): 4 s on 4 vCPUs (Intel Xeon).", "Together these used 40 vCPU-minutes."]}}